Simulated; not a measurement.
{"material": "Ti(0001) on Ti-ended Ti₃SiC₂(0001) (312 MAX structure)", "family": "metal films on ceramics with which they would react", "design": {"metal": "Ti(0001)", "substrate": "Ti3SiC2(0001):Ti"}, "interface": "Ti(0001) on Ti-ended Ti₃SiC₂(0001) (312 MAX structure)", "metal_structure": "hcp", "model": "A clean film on a clean face, at 0 K. It is strained to a common cell with at least six of its atoms to a layer, and never to a smaller one or a multiple of that, even where the two lattices match, so it usually meets the face at many different sites. The work of adhesion is the work to part them, or twice the metal's surface energy if that is less. The contact angle follows from it by the Young–Dupré equation.", "method": "r²SCAN+rVV10 with PAW at 450 eV, in the DFT code. The learned potential PET-MAD searched for the face's reconstruction and the film's placing, and DFT relaxed the lowest that it found, with the ceramic's lower half held and the film's outer layers rigid. There is no dipole correction. Each material's crystal and surface energy, and an insulator's band edges, were calculated once beforehand, and aren't among this design's timed runs.", "check_against_measurements": {"summary": "This method failed its check. On 45 pairs that would react, changes in the work of adhesion were 1.3 J/m² from those of liquid drops, mostly read at second hand, where 0.45 was allowed and predicting none gives 0.94. Under half of the large changes had the right sign. The drops' works were divided by 0.78, for temperature. A real drop lies on the products of its reaction, while this film lies on the unreacted crystal. The angle was not scored, and the height and any barrier are unchecked.", "properties": {}}, "warnings": ["This face's ending names its highest atoms, or an ionic crystal's highest cation, which needn't make up its whole outer plane."], "caution": "Some of these results are doubtful; see the notes after them.", "work_of_adhesion_J_per_m2": 4.11, "work_to_part_J_per_m2": 4.11, "work_to_part_before_sides_relax_J_per_m2": 4.2, "work_to_part_by_PET_MAD_J_per_m2": 3.93, "given_back_as_sides_relax_J_per_m2": {"film": 0.06, "ceramic": 0.03}, "contact_angle_degrees": 45, "metal_surface_energy_J_per_m2": 2.4, "ceramic_surface_energy_mean_of_both_faces_J_per_m2": 3.21, "first_layer_above_highest_ceramic_atom_angstrom": 2.53, "first_layer_to_nearest_ceramic_atom": {"Ti–Ti": {"least_angstrom": 2.71, "mean_angstrom": 2.84, "film_atoms": 7, "film_atoms_near_the_least": 7, "near_means_within_angstrom": 0.35}, "Ti–C": {"least_angstrom": 3.55, "mean_angstrom": 3.78, "film_atoms": 7, "film_atoms_near_the_least": 7, "near_means_within_angstrom": 0.35}, "Ti–Si": {"least_angstrom": 9.33, "mean_angstrom": 9.41, "film_atoms": 7, "film_atoms_near_the_least": 7, "near_means_within_angstrom": 0.35}}, "in_the_top_angstrom_of_a_cell_of_the_bare_face": "1 Ti", "area_angstrom2": 56.8, "film_principal_strains": [0.0456, 0.0456], "angle_as_laid_between_film_shortest_in_plane_bond_and_face_shortest_repeat_degrees": 21.8, "k_mesh": [4, 4, 1], "crystals": ["Ti₃SiC₂ is indexed in P63/mmc, with a = 3.062 Å, c = 17.650 Å, as DFT relaxed it. It started from the Crystallography Open Database's entry 9009647, which PET-MAD relaxed first."], "structure_relaxed_by_PET_MAD": {"cell_angstrom": [[6.123, 5.303, 0.0], [-7.654, 2.651, 0.0], [0.0, 0.0, 36.165]], "elements": ["Ti", "Ti", "Ti", "Ti", "Ti", "Ti", "Ti", "C", "C", "C", "C", "C", "C", "C", "Ti", "Ti", "Ti", "Ti", "Ti", "Ti", "Ti", "C", "C", "C", "C", "C", "C", "C", "Ti", "Ti", "Ti", "Ti", "Ti", "Ti", "Ti", "Si", "Si", "Si", "Si", "Si", "Si", "Si", "Ti", "Ti", "Ti", "Ti", "Ti", "Ti", "Ti", "C", "C", "C", "C", "C", "C", "C", "Ti", "Ti", "Ti", "Ti", "Ti", "Ti", "Ti", "C", "C", "C", "C", "C", "C", "C", "Ti", "Ti", "Ti", "Ti", "Ti", "Ti", "Ti", "Si", "Si", "Si", "Si", "Si", "Si", "Si", "Ti", "Ti", "Ti", "Ti", "Ti", "Ti", "Ti", "Ti", "Ti", "Ti", "Ti", "Ti", "Ti", "Ti", "Ti", "Ti", "Ti", "Ti", "Ti", "Ti", "Ti", "Ti", "Ti", "Ti", "Ti", "Ti", "Ti", "Ti"], "positions_angstrom": [[-6.163, 3.514, 21.268], [-3.08, 3.519, 21.275], [-0.007, 3.577, 21.268], [-1.54, 6.184, 21.283], [1.536, 6.18, 21.276], [-1.545, 0.9, 21.278], [3.091, 3.514, 21.266], [-4.612, 4.405, 20.192], [-1.546, 4.417, 20.187], [1.541, 4.411, 20.191], [-0.005, 7.062, 20.188], [-3.07, 1.764, 20.175], [-0.011, 1.783, 20.195], [4.59, 4.423, 20.188], [-3.07, 5.301, 18.899], [-0.005, 5.298, 18.898], [3.057, 5.3, 18.893], [-4.601, 2.648, 18.893], [-1.536, 2.651, 18.894], [1.524, 2.649, 18.895], [-1.535, 7.955, 18.9], [-6.129, 3.532, 17.593], [-3.068, 3.533, 17.593], [-0.006, 3.532, 17.593], [-1.536, 6.184, 17.598], [1.524, 6.182, 17.593], [-1.535, 0.881, 17.593], [3.056, 3.532, 17.593], [-4.598, 4.418, 16.486], [-1.536, 4.419, 16.489], [1.525, 4.418, 16.486], [-0.007, 7.069, 16.488], [-3.067, 1.767, 16.486], [-0.006, 1.766, 16.486], [4.588, 4.418, 16.488], [-3.063, 5.304, 14.455], [-0.006, 5.302, 14.455], [3.06, 5.301, 14.455], [-4.597, 2.65, 14.455], [-1.534, 2.652, 14.455], [1.528, 2.65, 14.455], [-0.003, -0.003, 14.455], [-4.592, 4.419, 12.421], [-1.531, 4.419, 12.421], [1.531, 4.419, 12.421], [0.0, 7.07, 12.421], [-3.062, 1.768, 12.421], [0.0, 1.768, 12.421], [4.592, 4.419, 12.421], [-6.123, 3.535, 11.312], [-3.062, 3.535, 11.312], [-0.0, 3.535, 11.312], [-1.531, 6.186, 11.312], [1.531, 6.186, 11.312], [-1.531, 0.884, 11.312], [3.061, 3.535, 11.312], [-3.061, 5.303, 10.032], [0.0, 5.303, 10.032], [3.062, 5.303, 10.032], [-4.592, 2.651, 10.032], [-1.531, 2.651, 10.032], [1.531, 2.651, 10.032], [-7.654, 2.651, 10.032], [-4.592, 4.419, 8.748], [-1.531, 4.419, 8.748], [1.531, 4.419, 8.748], [-0.0, 7.07, 8.748], [-3.062, 1.767, 8.748], [-0.0, 1.767, 8.748], [4.592, 4.419, 8.748], [-6.123, 3.535, 7.644], [-3.062, 3.535, 7.644], [-0.0, 3.535, 7.644], [-1.531, 6.186, 7.644], [1.53, 6.186, 7.644], [-1.531, 0.884, 7.644], [3.061, 3.535, 7.644], [-3.063, 5.301, 5.5], [-0.002, 5.301, 5.5], [3.06, 5.301, 5.5], [-4.594, 2.65, 5.5], [-1.532, 2.65, 5.5], [1.529, 2.65, 5.5], [-1.532, 7.952, 5.5], [3.023, 7.054, 23.744], [0.731, 8.987, 23.872], [0.11, 5.932, 23.79], [-1.825, 10.721, 23.863], [-2.202, 7.741, 23.795], [3.504, 10.145, 23.784], [-5.172, 6.759, 23.862], [2.41, 8.694, 26.028], [-0.048, 10.596, 26.044], [-0.486, 7.577, 26.032], [5.216, 9.838, 26.028], [-2.917, 9.42, 26.028], [-3.34, 6.411, 26.027], [1.907, 5.714, 26.028], [3.026, 7.056, 28.352], [0.62, 8.95, 28.352], [0.183, 5.919, 28.352], [-1.785, 10.843, 28.352], [-2.223, 7.813, 28.352], [3.463, 10.086, 28.352], [-5.066, 6.677, 28.352], [2.37, 8.697, 30.665], [-0.036, 10.591, 30.665], [-0.473, 7.561, 30.665], [5.212, 9.833, 30.665], [-2.879, 9.455, 30.665], [-3.316, 6.424, 30.665], [1.932, 5.667, 30.665]]}, "structure_relaxed_by_DFT": {"cell_angstrom": [[6.123, 5.303, 0.0], [-7.654, 2.651, 0.0], [0.0, 0.0, 36.165]], "elements": ["Ti", "Ti", "Ti", "Ti", "Ti", "Ti", "Ti", "C", "C", "C", "C", "C", "C", "C", "Ti", "Ti", "Ti", "Ti", "Ti", "Ti", "Ti", "C", "C", "C", "C", "C", "C", "C", "Ti", "Ti", "Ti", "Ti", "Ti", "Ti", "Ti", "Si", "Si", "Si", "Si", "Si", "Si", "Si", "Ti", "Ti", "Ti", "Ti", "Ti", "Ti", "Ti", "C", "C", "C", "C", "C", "C", "C", "Ti", "Ti", "Ti", "Ti", "Ti", "Ti", "Ti", "C", "C", "C", "C", "C", "C", "C", "Ti", "Ti", "Ti", "Ti", "Ti", "Ti", "Ti", "Si", "Si", "Si", "Si", "Si", "Si", "Si", "Ti", "Ti", "Ti", "Ti", "Ti", "Ti", "Ti", "Ti", "Ti", "Ti", "Ti", "Ti", "Ti", "Ti", "Ti", "Ti", "Ti", "Ti", "Ti", "Ti", "Ti", "Ti", "Ti", "Ti", "Ti", "Ti", "Ti", "Ti"], "positions_angstrom": [[-6.14, 3.522, 21.22], [-3.065, 3.532, 21.24], [0.001, 3.56, 21.225], [-1.53, 6.184, 21.259], [1.533, 6.181, 21.241], [-1.53, 0.889, 21.242], [3.085, 3.522, 21.224], [-4.595, 4.413, 20.155], [-1.532, 4.419, 20.154], [1.538, 4.418, 20.157], [0.001, 7.067, 20.154], [-3.061, 1.767, 20.167], [-0.002, 1.773, 20.158], [4.596, 4.42, 20.157], [-3.058, 5.303, 18.86], [-0.001, 5.304, 18.86], [3.063, 5.301, 18.856], [-4.592, 2.651, 18.855], [-1.529, 2.652, 18.856], [1.532, 2.651, 18.859], [-1.531, 7.951, 18.861], [-6.122, 3.536, 17.585], [-3.062, 3.535, 17.587], [0.002, 3.534, 17.586], [-1.53, 6.187, 17.59], [1.532, 6.186, 17.588], [-1.529, 0.885, 17.588], [3.062, 3.535, 17.586], [-4.59, 4.42, 16.484], [-1.53, 4.42, 16.484], [1.53, 4.42, 16.484], [0.0, 7.07, 16.484], [-3.06, 1.768, 16.482], [0.001, 1.766, 16.484], [4.594, 4.42, 16.484], [-3.054, 5.304, 14.446], [-0.004, 5.307, 14.446], [3.063, 5.303, 14.445], [-4.592, 2.65, 14.446], [-1.532, 2.652, 14.446], [1.532, 2.651, 14.446], [-0.001, -0.006, 14.446], [-4.592, 4.419, 12.421], [-1.531, 4.419, 12.421], [1.531, 4.419, 12.421], [0.0, 7.07, 12.421], [-3.062, 1.768, 12.421], [0.0, 1.768, 12.421], [4.592, 4.419, 12.421], [-6.123, 3.535, 11.312], [-3.062, 3.535, 11.312], [-0.0, 3.535, 11.312], [-1.531, 6.186, 11.312], [1.531, 6.186, 11.312], [-1.531, 0.884, 11.312], [3.061, 3.535, 11.312], [-3.061, 5.303, 10.032], [0.0, 5.303, 10.032], [3.062, 5.303, 10.032], [-4.592, 2.651, 10.032], [-1.531, 2.651, 10.032], [1.531, 2.651, 10.032], [-7.654, 2.651, 10.032], [-4.592, 4.419, 8.748], [-1.531, 4.419, 8.748], [1.531, 4.419, 8.748], [-0.0, 7.07, 8.748], [-3.062, 1.767, 8.748], [0.0, 1.767, 8.748], [4.592, 4.419, 8.748], [-6.123, 3.535, 7.644], [-3.062, 3.535, 7.644], [-0.0, 3.535, 7.644], [-1.531, 6.186, 7.644], [1.53, 6.186, 7.644], [-1.531, 0.884, 7.644], [3.061, 3.535, 7.644], [-3.063, 5.301, 5.5], [-0.002, 5.301, 5.5], [3.06, 5.301, 5.5], [-4.594, 2.65, 5.5], [-1.532, 2.65, 5.5], [1.529, 2.65, 5.5], [-1.532, 7.952, 5.5], [3.027, 7.058, 23.713], [0.679, 8.95, 23.837], [0.111, 5.899, 23.761], [-1.828, 10.786, 23.831], [-2.177, 7.754, 23.769], [3.483, 10.166, 23.76], [-5.109, 6.733, 23.831], [2.408, 8.689, 25.961], [-0.045, 10.594, 25.968], [-0.487, 7.548, 25.975], [5.203, 9.847, 25.974], [-2.91, 9.424, 25.962], [-3.311, 6.418, 25.975], [1.916, 5.708, 25.961], [3.02, 7.055, 28.257], [0.615, 8.948, 28.257], [0.177, 5.918, 28.257], [-1.791, 10.842, 28.257], [-2.228, 7.812, 28.257], [3.458, 10.085, 28.257], [-5.071, 6.676, 28.257], [2.364, 8.696, 30.57], [-0.041, 10.59, 30.57], [-0.479, 7.56, 30.57], [5.207, 9.832, 30.57], [-2.884, 9.454, 30.57], [-3.322, 6.424, 30.57], [1.927, 5.666, 30.57]]}, "notes_on_the_results": {"known_limit": "The work to part is the strained film's, while the metal's surface energy is the unstrained one. The contact angle, the cap on the work of adhesion and any interface energy therefore mix the two, and may be biased where the strain changes the film's area by over 5%, as it does in this cell. The size of that bias wasn't calculated. ", "warnings": ["By PET-MAD's energies of known phases, these two would react, by 0.13 eV an atom. This is their contact before any new phase has grown."]}, "run_times": ["search of a film's placings with PET-MAD (112 atoms): 42 s on 16 vCPUs (Intel Xeon).", "r²SCAN+rVV10 relaxation of a slab, 5 runs (28 to 112 atoms): 33 to 506 s each on 16 vCPUs (AMD EPYC)."]}